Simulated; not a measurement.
{"material": "amorphous SiO₂/largely crystalline HfO₂ with an oxide layer of 75% Ce and 25% Sr", "family": "dipole layers between amorphous silica and largely crystalline hafnia", "design": {"dopant": "Sr", "codopant": "Ce", "share": 75}, "added_cations_1e14_per_cm2": {"Ce": 5.44, "Sr": 1.81}, "method": "Learned potentials made this structure. NEP89 quenched the two films, and PET-MAD relaxed them, and then, with every mass set to 25 u, melted the middle of the stack at 5000 K, held it at 3200 K for 4.5 ps, cooled it to 1400 K in 9 ps and then to 100 K, and relaxed it. r²SCAN at 500 eV (PAW, Γ point, dipole correction) then relaxed it for up to 12 steps, towards 0.12 eV/Å. Atoms tagged 0 stayed where the potentials put them, and those tagged 2 moved as one body. The undoped stacks' and crystalline oxides' values were calculated beforehand in the DFT code, with the same PAW files. A threshold shift is the vacuum step of a blank, which is the same stack with a layer of HfO₂, less this stack's.", "check_against_measurements": "This method missed its check: for six elements, differences between mean shifts were 0.32 V off, where 0.25 was allowed and predicting no change gives 0.44. That supports a large change's direction, and not its size. The other quantities are unchecked. No measured shift was compared for Ce. Measured with Sr alone, in other stacks: the most negative of five caps of unknown dose (Kirsch et al., Applied Physics Letters, 2008), whose shifts were 0.25 to 0.6 V in size (Sivasubramani et al., VLSI Symposium 2007).", "limits": "There is no silicon channel, gate metal or fixed charge, and the layer was put at the interface by hand. The potentials have no explicit long-range electrostatics. PET-MAD's energies favour large dipoles more than r²SCAN's do, so it probably exaggerates differences between layers. The slab's free faces can set its gap. The melt's height is fixed by an assumed volume for each oxide, which the added thickness mostly repeats.", "note": "This is one small glass. Its step scatters from glass to glass by 0.6 to 1.2 V, depending on the layer, so only the mean of many is a prediction. A state's shares are as the DFT code divides it among the atoms, and another division would give other shares.", "zero_of_the_shifts": "The blank only adds HfO₂ to HfO₂, which should shift nothing, yet its vacuum step lies 0.26 ± 0.05 V from that of the stack with no layer, for an unknown cause. So the zero of these shifts is unsure by about that much, and those from the blank were mostly more negative than the measured ones.", "threshold_shift_of_all_cells_V": {"mean": -0.599, "standard_error": 0.063, "cells": 122, "mean_from_the_stack_with_no_layer": -0.347}, "r2SCAN": {"vacuum_step_hafnia_less_silica_eV": -1.101, "slab_gap_eV": 1.971, "highest_filled_state_shares": {"O": 0.95, "Si": 0.0, "Hf": 0.05, "Ce": 0.0, "Sr": 0.0}, "lowest_empty_state_shares": {"O": 0.05, "Si": 0.0, "Hf": 0.0, "Ce": 0.95, "Sr": 0.0}, "threshold_shift_V": 0.094, "largest_force_left_eV_per_angstrom": 0.094, "dopants": {"Ce": {"effective_coordination_number": 5.39, "oxygen_bond_angstrom": 2.251, "share_of_its_oxygens_on_Si": 0.33, "share_of_its_oxygens_on_Hf": 0.57}, "Sr": {"effective_coordination_number": 6.19, "oxygen_bond_angstrom": 2.612, "share_of_its_oxygens_on_Si": 0.17, "share_of_its_oxygens_on_Hf": 0.75}}, "Si_O_Si_bridges": 41, "oxygens_on_one_Si": 14, "O_O_bonds": 0}, "structure_from_the_learned_potentials": {"cell_angstrom": [10.5, 10.5, 29.0], "elements": "O Si O Si O O O O O O Si O Si O O O O Si O Si O O O Si O O Si O O O O Si Si Si O O Si O Si O O O O O O O Si Si Si O Si O Si Si O Si O O O O Si O Si Si O O O O O O Si O O Hf O O Hf Hf Hf Hf O Hf O O Hf O Hf Hf Hf Hf O Hf O O O Hf O O Hf Hf O O O O O O O O O O O Hf Hf O O O O O Hf O Hf Hf O Hf Hf O O O Hf O O O O O O O Hf O O O O O O O O Ce O O O Ce O O O O O Ce Sr Ce Sr O Ce O Ce O O O", "tags": "0111001110100100101001000110011000001110001100011101000001111011111110112112122221121222211112211221122221221212112122212112111222211211111212111111111111111111111111", "positions_angstrom": [[3.092, 1.121, 7.427], [0.554, 0.821, 10.768], [5.266, 5.249, 9.756], [6.676, 9.278, 11.113], [2.183, 6.984, 5.636], [3.866, 6.94, 7.677], [2.022, 2.448, 9.165], [9.99, 8.072, 9.771], [4.308, 1.646, 10.258], [9.058, 6.115, 8.345], [6.165, 1.277, 19.362], [5.565, 9.463, 7.269], [1.804, 0.98, 8.393], [0.352, 5.516, 10.084], [3.583, 2.873, 5.613], [0.832, 9.074, 6.275], [7.151, 1.879, 9.84], [8.568, 6.41, 6.835], [1.478, 0.004, 9.629], [7.041, 9.083, 7.83], [3.903, 4.361, 7.91], [1.548, 5.008, 16.485], [1.005, 6.893, 7.948], [4.42, 4.039, 6.396], [9.868, 6.897, 5.946], [5.773, 8.099, 11.796], [5.857, 1.746, 10.796], [9.535, 0.22, 5.266], [8.294, 2.97, 7.896], [3.383, 3.828, 11.182], [9.8, 8.58, 13.814], [8.001, 0.454, 5.799], [0.483, 0.132, 6.001], [3.167, 1.306, 5.822], [6.786, 10.088, 5.061], [8.024, 4.979, 6.212], [7.059, 7.462, 15.277], [4.72, 5.693, 12.294], [9.852, 4.883, 11.274], [7.524, 7.674, 7.077], [7.779, 2.079, 5.621], [0.487, 0.898, 7.448], [6.939, 9.041, 9.501], [1.507, 7.81, 11.954], [7.997, 10.326, 7.328], [5.934, 3.531, 6.603], [3.774, 6.914, 6.032], [8.572, 2.628, 9.511], [4.931, 4.514, 11.165], [8.445, 0.547, 14.143], [7.532, 3.424, 6.544], [6.202, 6.618, 14.158], [3.947, 5.738, 8.783], [5.308, 9.598, 5.672], [4.627, 8.132, 5.321], [0.841, 7.464, 6.424], [4.285, 0.281, 5.254], [0.484, 4.18, 12.198], [6.056, 0.257, 11.46], [10.474, 10.269, 11.785], [2.874, 2.398, 10.541], [4.343, 5.45, 5.568], [10.373, 6.696, 9.065], [5.155, 7.167, 13.005], [9.849, 1.673, 9.972], [5.678, 10.411, 18.614], [3.932, 7.784, 13.815], [2.923, 6.162, 9.935], [9.356, 6.268, 11.974], [1.712, 0.873, 5.19], [8.527, 9.564, 13.605], [8.757, 3.944, 10.484], [3.648, 3.098, 21.932], [6.535, 8.309, 18.553], [10.332, 4.936, 20.034], [8.848, 8.344, 23.886], [1.34, 8.334, 18.408], [10.145, 3.093, 23.515], [2.234, 8.346, 22.414], [4.897, 3.094, 23.516], [6.368, 10.094, 22.124], [4.703, 2.766, 16.383], [7.754, 6.624, 18.432], [8.897, 6.593, 21.929], [9.189, 10.031, 19.602], [8.848, 1.346, 23.886], [10.145, 6.593, 23.514], [10.146, 10.092, 23.515], [7.482, 1.344, 22.411], [10.127, 8.237, 11.737], [4.806, 0.79, 16.064], [3.909, 3.075, 19.86], [2.522, 1.348, 20.148], [8.897, 10.092, 21.929], [3.599, 8.346, 23.89], [6.513, 4.958, 18.631], [1.662, 5.778, 14.1], [3.598, 4.85, 23.891], [2.232, 4.847, 22.415], [3.945, 6.603, 19.851], [6.159, 8.088, 16.478], [0.789, 4.844, 23.937], [3.598, 1.347, 23.889], [8.848, 4.845, 23.887], [1.12, 6.596, 22.126], [0.287, 3.246, 18.231], [8.899, 3.094, 21.928], [6.042, 8.343, 23.935], [1.51, 8.063, 16.279], [6.37, 3.093, 22.126], [6.48, 2.48, 15.264], [4.896, 10.093, 23.516], [1.302, 4.986, 18.494], [8.018, 9.67, 17.988], [6.041, 1.343, 23.937], [8.222, 3.878, 18.08], [1.119, 3.094, 22.127], [1.12, 10.096, 22.126], [7.483, 4.844, 22.411], [10.119, 1.355, 19.796], [2.232, 1.345, 22.415], [9.186, 6.641, 19.818], [5.761, 2.624, 18.515], [7.482, 8.344, 22.412], [3.848, 10.059, 19.839], [2.526, 4.744, 20.204], [5.866, 4.52, 16.717], [3.648, 10.095, 21.931], [4.896, 6.593, 23.515], [6.369, 6.593, 22.124], [3.648, 6.596, 21.931], [5.034, 4.768, 20.031], [7.619, 1.327, 20.07], [0.79, 8.344, 23.939], [0.163, 9.989, 18.078], [4.989, 1.338, 20.478], [9.26, 3.231, 19.722], [5.026, 8.386, 20.002], [7.77, 4.805, 20.339], [0.79, 1.343, 23.939], [10.327, 8.338, 19.922], [6.041, 4.842, 23.937], [5.271, 6.587, 18.328], [2.8, 9.892, 18.101], [7.775, 8.398, 20.277], [0.132, 6.625, 15.493], [2.503, 8.386, 20.245], [2.656, 6.624, 18.332], [5.85, 3.224, 11.572], [1.432, 3.507, 14.764], [3.175, 3.082, 17.98], [3.572, 3.681, 15.058], [0.046, 6.599, 18.076], [9.932, 4.295, 15.054], [7.328, 8.893, 14.505], [7.115, 0.392, 16.013], [3.866, 6.192, 15.984], [2.112, 5.892, 11.932], [2.915, 9.882, 15.282], [8.341, 6.564, 15.652], [8.053, 3.719, 15.914], [8.502, 1.685, 16.656], [1.291, 1.341, 18.079], [1.639, 1.599, 15.882], [8.081, 9.22, 11.997], [1.772, 1.701, 11.546]]}, "structure_after_r2SCAN": {"cell_angstrom": [10.5, 10.5, 29.0], "elements": "O Si O Si O O O O O O Si O Si O O O O Si O Si O O O Si O O Si O O O O Si Si Si O O Si O Si O O O O O O O Si Si Si O Si O Si Si O Si O O O O Si O Si Si O O O O O O Si O O Hf O O Hf Hf Hf Hf O Hf O O Hf O Hf Hf Hf Hf O Hf O O O Hf O O Hf Hf O O O O O O O O O O O Hf Hf O O O O O Hf O Hf Hf O Hf Hf O O O Hf O O O O O O O Hf O O O O O O O O Ce O O O Ce O O O O O Ce Sr Ce Sr O Ce O Ce O O O", "tags": "0111001110100100101001000110011000001110001100011101000001111011111110112112122221121222211112211221122221221212112122212112111222211211111212111111111111111111111111", "positions_angstrom": [[3.092, 1.121, 7.427], [0.477, 0.838, 10.732], [5.266, 5.226, 9.722], [6.516, 9.274, 11.032], [2.183, 6.984, 5.636], [3.866, 6.94, 7.677], [1.946, 2.463, 9.129], [9.92, 8.115, 9.708], [4.218, 1.657, 10.188], [9.058, 6.115, 8.345], [5.442, 1.37, 19.009], [5.565, 9.463, 7.269], [1.804, 0.98, 8.393], [0.308, 5.572, 10.126], [3.583, 2.873, 5.613], [0.832, 9.074, 6.275], [7.086, 1.878, 9.816], [8.568, 6.41, 6.835], [1.447, 0.016, 9.634], [7.041, 9.083, 7.83], [3.903, 4.361, 7.91], [0.876, 5.048, 16.182], [1.005, 6.893, 7.948], [4.42, 4.039, 6.396], [9.868, 6.897, 5.946], [5.563, 8.102, 11.638], [5.766, 1.734, 10.733], [9.535, 0.22, 5.266], [8.294, 2.97, 7.896], [3.291, 3.837, 11.1], [9.524, 8.683, 13.761], [8.001, 0.454, 5.799], [0.483, 0.132, 6.001], [3.167, 1.306, 5.822], [6.786, 10.088, 5.061], [8.024, 4.979, 6.212], [6.624, 7.613, 15.129], [4.635, 5.612, 12.196], [9.746, 4.925, 11.259], [7.524, 7.674, 7.077], [7.779, 2.079, 5.621], [0.487, 0.898, 7.448], [6.887, 9.026, 9.466], [1.314, 7.883, 11.884], [7.997, 10.326, 7.328], [5.934, 3.531, 6.603], [3.774, 6.914, 6.032], [8.511, 2.641, 9.504], [4.848, 4.457, 11.088], [8.105, 0.666, 13.954], [7.532, 3.424, 6.544], [5.968, 6.698, 13.963], [3.947, 5.738, 8.783], [5.308, 9.598, 5.672], [4.627, 8.132, 5.321], [0.841, 7.464, 6.424], [4.285, 0.281, 5.254], [0.302, 4.125, 12.187], [5.904, 0.244, 11.389], [10.337, 10.317, 11.75], [2.788, 2.407, 10.506], [4.343, 5.45, 5.568], [10.359, 6.722, 9.056], [4.939, 7.124, 12.79], [9.791, 1.7, 9.942], [4.956, 10.495, 18.277], [3.557, 7.571, 13.435], [2.93, 6.189, 9.93], [9.228, 6.301, 11.966], [1.712, 0.873, 5.19], [8.257, 9.669, 13.51], [8.673, 3.978, 10.453], [2.9, 3.184, 21.571], [5.809, 8.416, 18.251], [9.601, 5.024, 19.703], [8.1, 8.431, 23.526], [0.632, 8.426, 18.096], [9.397, 3.179, 23.154], [1.486, 8.432, 22.053], [4.149, 3.18, 23.155], [5.621, 10.18, 21.763], [4.053, 2.838, 16.035], [7.02, 6.728, 18.118], [8.15, 6.679, 21.568], [8.474, 10.12, 19.272], [8.1, 1.433, 23.525], [9.397, 6.679, 23.153], [9.398, 10.179, 23.154], [6.734, 1.43, 22.05], [9.958, 8.297, 11.669], [4.147, 0.866, 15.734], [3.182, 3.166, 19.503], [1.794, 1.444, 19.781], [8.149, 10.179, 21.568], [2.851, 8.433, 23.529], [5.802, 5.066, 18.265], [1.237, 5.906, 13.917], [2.851, 4.936, 23.53], [1.485, 4.933, 22.054], [3.236, 6.687, 19.506], [5.546, 8.237, 16.153], [0.042, 4.93, 23.576], [2.851, 1.433, 23.528], [8.101, 4.932, 23.526], [0.372, 6.682, 21.765], [-0.432, 3.329, 17.904], [8.151, 3.18, 21.567], [5.294, 8.429, 23.574], [0.95, 8.14, 16.002], [5.622, 3.179, 21.765], [5.844, 2.532, 14.929], [4.148, 10.179, 23.155], [0.572, 5.071, 18.18], [7.297, 9.783, 17.652], [5.293, 1.43, 23.576], [7.534, 4.03, 17.717], [0.372, 3.18, 21.766], [0.372, 10.182, 21.766], [6.735, 4.93, 22.05], [9.392, 1.439, 19.452], [1.484, 1.431, 22.054], [8.472, 6.728, 19.474], [5.079, 2.699, 18.13], [6.734, 8.43, 22.05], [3.129, 10.158, 19.495], [1.798, 4.804, 19.856], [5.182, 4.617, 16.347], [2.9, 10.181, 21.57], [4.148, 6.679, 23.154], [5.621, 6.68, 21.763], [2.901, 6.683, 21.57], [4.312, 4.856, 19.649], [6.89, 1.419, 19.72], [0.043, 8.43, 23.578], [-0.563, 10.055, 17.743], [4.268, 1.443, 20.126], [8.524, 3.32, 19.37], [4.295, 8.473, 19.67], [7.032, 4.872, 19.976], [0.043, 1.429, 23.578], [9.606, 8.42, 19.606], [5.293, 4.929, 23.576], [4.548, 6.701, 17.958], [2.08, 10.004, 17.763], [7.049, 8.505, 19.926], [-0.425, 6.705, 15.191], [1.78, 8.489, 19.891], [1.936, 6.689, 18.023], [5.756, 3.183, 11.544], [0.798, 3.553, 14.464], [2.498, 3.146, 17.604], [2.952, 3.729, 14.672], [-0.646, 6.696, 17.748], [9.279, 4.414, 14.694], [7.011, 9.009, 14.357], [6.488, 0.477, 15.729], [3.2, 6.269, 15.719], [2.077, 6.001, 11.934], [2.215, 10.041, 15.035], [7.877, 6.741, 15.596], [7.4, 3.814, 15.562], [7.816, 1.828, 16.425], [0.565, 1.422, 17.759], [0.954, 1.622, 15.557], [7.903, 9.224, 11.912], [1.692, 1.714, 11.519]]}, "run_times": ["melt and quench of 2 cells with the learned potential PET-MAD, 64 runs (166 atoms): 2,033 to 5,588 s each on 4 vCPUs (AMD EPYC, Intel Xeon).", "r²SCAN relaxation, 128 runs (166 atoms): 487 to 14,001 s each on 16 vCPUs (AMD EPYC, Intel Xeon).", "HSE06 single point, 4 runs (166 atoms): 531 to 1,068 s each on 16 vCPUs (AMD EPYC, Intel Xeon)."]}